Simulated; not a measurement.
{"formula": "Cs2NaBiCl6", "space_group": "Fm-3m", "property": "lattice thermal conductivity", "of": {"temperature_K": 300}, "method": {"name": "harmonic phonons by finite displacements in r²SCAN+rVV10", "program": "Our DFT code for the forces and phonopy 4.13 for the interpolation, with our own scripts for the force constants and sums", "known_error": "In our tests of r²SCAN, 11 of 136 crystals with a measured structure had an imaginary mode, and in 7 crystals whose lowest mode was at 20i to 73i cm⁻¹, VASP's lay within 9 cm⁻¹ of it."}, "notes": ["The vibrations are calculated without spin–orbit coupling, which can shift them with such heavy atoms.", "The remaining notes are on the crystal's structure and ground state.", "Without spin–orbit coupling, the gap in r²SCAN+rVV10 of a compound of Pb, Bi or Po can be far wider than the real one, as it is in PbTe and Bi₂Te₃.", "With spin–orbit coupling a gap in r²SCAN+rVV10 is usually too narrow, so it needn't be nearer the real one than the gap without."], "caution": "Some of these results are doubtful; see the notes after them.", "structure": {"cell": {"a": 10.767}, "sites": [["Cs", "8c", 0.25, 0.25, 0.25], ["Na", "4a", 0, 0, 0], ["Bi", "4b", 0.5, 0.5, 0.5], ["Cl", "24e", 0.2502, 0, 0]], "relaxed_in": "r²SCAN+rVV10", "starting_structure": "a measured one from the Crystallography Open Database"}, "values": {"conductivity_W_per_m_K": null}, "ground_state": {"method": "r²SCAN+rVV10", "program": "our DFT code", "energy_above_hull_meV_per_atom": 0, "magnetic_order": "none"}, "notes_on_the_results": {"notes": ["No conductivity was calculated, since the Boltzmann equation needs every phonon to be real.", "There are imaginary modes at 3 of the 6 wavevectors that were calculated. The lowest calculated mode is 18i cm⁻¹ at Γ. It has 100% of its kinetic energy on Cl. Cl moves furthest. So the crystal would probably distort at 0 K, unless zero-point motion prevents it. Heat can make such a structure stable, which harmonic phonons can't show."]}, "run_times": {"this_property": ["Our DFT code, r²SCAN+rVV10 single point, 5 runs (10 atoms, 4×4×4 k-mesh): 10 to 31 s each on 4 vCPUs (AMD EPYC), summing to 2.0 min.", "Our DFT code, r²SCAN+rVV10 single point, 20 runs: from 12 s (20 atoms, 32 k-points) to 49 s (40 atoms, 16 k-points) on 16 vCPUs (AMD EPYC), summing to 9.4 min.", "Our DFT code, r²SCAN DFPT permittivity and Born charges with their ground state (10 atoms, 3×3×3 k-mesh, further k-points of its own for the field's response): 26 s on 4 vCPUs (AMD EPYC).", "phonopy, phonon spectrum and thermal properties from given force constants (10 atoms): 2 s on 4 vCPUs (Intel Xeon).", "phonopy, phonon density of states from given force constants (10 atoms): 2 s on 4 vCPUs (Intel Xeon).", "Together these used 2.7 vCPU-hours."]}}